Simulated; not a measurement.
{"material": "amorphous SiO₂/largely crystalline HfO₂ with an oxide layer of 75% Ce and 25% Lu", "family": "dipole layers between amorphous silica and largely crystalline hafnia", "design": {"dopant": "Lu", "codopant": "Ce", "share": 75}, "added_cations_1e14_per_cm2": {"Ce": 5.44, "Lu": 1.81}, "method": "Learned potentials made this structure. NEP89 quenched the two films, and PET-MAD relaxed them, and then, with every mass set to 25 u, melted the middle of the stack at 5000 K, held it at 3200 K for 4.5 ps, cooled it to 1400 K in 9 ps and then to 100 K, and relaxed it. r²SCAN at 500 eV (PAW, Γ point, dipole correction) then relaxed it for up to 12 steps, towards 0.12 eV/Å. Atoms tagged 0 stayed where the potentials put them, and those tagged 2 moved as one body. The undoped stacks' and crystalline oxides' values were calculated beforehand in the DFT code, with the same PAW files. A threshold shift is the vacuum step of a blank, which is the same stack with a layer of HfO₂, less this stack's.", "check_against_measurements": "This method missed its check: for six elements, differences between mean shifts were 0.32 V off, where 0.25 was allowed and predicting no change gives 0.44. That supports a large change's direction, and not its size. The other quantities are unchecked. No measured shift was compared for Ce. No measured shift was compared for Lu.", "limits": "There is no silicon channel, gate metal or fixed charge, and the layer was put at the interface by hand. The potentials have no explicit long-range electrostatics. PET-MAD's energies favour large dipoles more than r²SCAN's do, so it probably exaggerates differences between layers. The slab's free faces can set its gap. The melt's height is fixed by an assumed volume for each oxide, which the added thickness mostly repeats.", "note": "This is one small glass. Its step scatters from glass to glass by 0.6 to 1.2 V, depending on the layer, so only the mean of many is a prediction. A state's shares are as the DFT code divides it among the atoms, and another division would give other shares.", "zero_of_the_shifts": "The blank only adds HfO₂ to HfO₂, which should shift nothing, yet its vacuum step lies 0.26 ± 0.05 V from that of the stack with no layer, for an unknown cause. So the zero of these shifts is unsure by about that much, and those from the blank were mostly more negative than the measured ones.", "threshold_shift_of_all_cells_V": {"mean": -0.427, "standard_error": 0.062, "cells": 127, "mean_from_the_stack_with_no_layer": -0.159}, "r2SCAN": {"vacuum_step_hafnia_less_silica_eV": -1.37, "slab_gap_eV": 1.48, "highest_filled_state_shares": {"Si": 0.0, "O": 0.89, "Hf": 0.03, "Ce": 0.08, "Lu": 0.0}, "lowest_empty_state_shares": {"Si": 0.0, "O": 0.04, "Hf": 0.0, "Ce": 0.96, "Lu": 0.0}, "threshold_shift_V": 0.103, "largest_force_left_eV_per_angstrom": 0.099, "dopants": {"Ce": {"effective_coordination_number": 4.76, "oxygen_bond_angstrom": 2.224, "share_of_its_oxygens_on_Si": 0.48, "share_of_its_oxygens_on_Hf": 0.52}, "Lu": {"effective_coordination_number": 5.62, "oxygen_bond_angstrom": 2.24, "share_of_its_oxygens_on_Si": 0.42, "share_of_its_oxygens_on_Hf": 0.58}}, "Si_O_Si_bridges": 39, "oxygens_on_one_Si": 18, "O_O_bonds": 0}, "structure_from_the_learned_potentials": {"cell_angstrom": [10.5, 10.5, 29.0], "elements": "Si O Si O O O O O O Si O O Si O O O Si O O O Si O O O Si O O O O O Si O Si Si Si Si Si Si O O O O O Si Si O O O Si O O Si O Si Si O O Si O Si O O O O Si O O O O O Si O O O O Hf O O O O Hf O O Hf O Hf Hf O O O O O Hf O Hf O Hf O Hf Hf Hf O Hf O Hf O Hf O Hf O O Hf O O Hf O Hf O O O O O O Hf Hf Hf Hf O O O O Hf O O O O O O O O O Hf O O O Ce O O Lu O Ce Ce Ce O O Ce O Lu O O O O O Ce O O O", "tags": "11010110011110111000000011111010111100011100100100101001100110111001000112222112122212121111211211121212221122211211221112111221122222221111221211111111111111111111111", "positions_angstrom": [[8.928, 2.243, 11.268], [4.821, 1.547, 15.339], [9.562, 9.841, 6.293], [2.983, 3.34, 16.477], [8.583, 8.67, 5.685], [1.316, 5.287, 14.411], [3.54, 6.724, 14.483], [3.155, 3.699, 7.848], [9.185, 4.072, 5.588], [3.893, 5.214, 11.23], [1.318, 0.11, 9.434], [9.651, 7.933, 9.081], [8.069, 7.638, 9.33], [2.905, 9.26, 7.581], [3.693, 9.786, 10.118], [6.036, 3.112, 9.987], [2.412, 9.415, 9.174], [1.441, 1.63, 7.284], [7.373, 2.01, 5.768], [2.531, 6.176, 7.298], [7.741, 3.559, 6.219], [5.068, 5.57, 7.578], [2.299, 7.861, 5.358], [6.284, 1.317, 8.039], [1.276, 1.395, 10.438], [1.43, 2.775, 9.584], [7.48, 8.66, 10.461], [3.97, 3.599, 11.386], [6.248, 3.243, 12.699], [8.574, 0.166, 7.31], [8.985, 5.546, 11.167], [7.752, 3.458, 7.875], [3.758, 0.166, 11.507], [7.064, 2.446, 8.948], [5.357, 2.762, 11.436], [7.597, 8.989, 15.024], [7.122, 0.737, 6.783], [2.515, 6.272, 5.681], [0.587, 4.054, 7.304], [2.453, 1.142, 11.514], [5.06, 1.151, 11.529], [3.579, 5.604, 9.693], [2.121, 0.061, 5.38], [1.067, 1.28, 5.715], [9.158, 3.839, 15.861], [4.037, 5.784, 5.204], [10.129, 0.573, 5.381], [1.683, 8.071, 9.767], [3.575, 5.255, 8.132], [0.416, 9.106, 6.805], [8.182, 1.292, 12.373], [7.108, 8.424, 6.384], [8.485, 6.243, 12.557], [5.492, 5.781, 6.018], [1.964, 9.177, 6.255], [10.416, 1.58, 11.266], [8.016, 6.099, 9.932], [1.657, 3.068, 8.02], [7.347, 8.009, 7.944], [2.282, 6.251, 13.536], [10.477, 6.191, 10.854], [6.373, 9.893, 6.225], [5.923, 4.519, 14.981], [5.224, 5.883, 11.86], [0.191, 7.742, 10.324], [0.985, 2.749, 5.006], [1.237, 5.369, 5.132], [8.986, 3.899, 11.327], [6.233, 7.219, 5.752], [6.572, 4.59, 5.692], [0.334, 4.105, 5.703], [1.43, 7.66, 13.493], [0.575, 9.437, 20.012], [2.341, 8.212, 22.174], [0.578, 3.279, 23.989], [4.09, 7.098, 22.46], [5.835, 5.692, 21.975], [9.146, 2.395, 15.043], [4.37, 5.124, 18.096], [7.594, 0.472, 23.926], [5.881, 0.328, 19.772], [4.086, 3.283, 23.987], [0.584, 0.47, 23.931], [4.084, 1.847, 22.462], [0.842, 1.562, 16.585], [0.59, 7.096, 22.467], [2.551, 5.738, 19.905], [7.582, 3.281, 23.985], [9.564, 9.448, 17.847], [1.865, 4.222, 18.783], [9.21, 6.945, 18.366], [3.913, 9.207, 16.109], [9.332, 4.431, 23.562], [7.493, 6.918, 20.311], [7.803, 2.845, 18.681], [2.328, 0.435, 21.977], [9.434, 0.133, 19.78], [9.622, 3.837, 19.278], [2.924, 8.854, 14.363], [2.332, 4.43, 23.562], [0.6, 8.027, 18.284], [5.834, 2.963, 22.167], [9.124, 5.665, 19.871], [4.082, 5.722, 23.928], [0.58, 1.845, 22.46], [4.096, 8.53, 23.989], [7.524, 8.244, 18.306], [0.59, 6.593, 20.151], [5.835, 4.432, 23.556], [7.589, 8.531, 23.987], [5.84, 8.215, 22.165], [0.596, 2.689, 18.311], [0.59, 1.566, 20.202], [9.333, 5.691, 21.981], [5.643, 5.802, 19.801], [2.515, 6.989, 18.258], [9.343, 9.683, 23.558], [9.343, 8.213, 22.173], [4.138, 1.546, 20.359], [9.306, 1.48, 18.189], [7.461, 8.02, 16.281], [0.594, 8.528, 23.994], [4.07, 7.012, 20.387], [4.161, 8.547, 18.027], [2.312, 0.141, 19.841], [7.585, 1.847, 22.456], [5.843, 9.68, 23.557], [7.675, 1.582, 20.341], [4.098, 9.621, 19.771], [5.837, 0.438, 21.975], [7.581, 5.724, 23.934], [7.59, 7.098, 22.461], [4.086, 0.472, 23.93], [2.331, 2.959, 22.177], [9.338, 0.438, 21.97], [2.326, 5.687, 21.979], [0.694, 7.168, 16.425], [4.123, 4.397, 20.405], [2.476, 1.568, 18.399], [0.025, 4.041, 16.753], [0.584, 5.72, 23.939], [2.341, 9.681, 23.562], [5.988, 1.9, 18.417], [9.332, 2.965, 22.168], [7.202, 4.525, 19.561], [4.096, 3.12, 18.649], [6.808, 8.516, 13.69], [5.915, 9.686, 18.062], [10.108, 6.836, 14.61], [3.763, 9.729, 12.822], [9.886, 0.375, 15.861], [8.303, 9.523, 12.156], [6.464, 5.768, 13.61], [1.63, 10.218, 14.966], [8.842, 5.156, 14.987], [6.541, 2.252, 14.773], [2.611, 5.699, 12.086], [2.893, 0.865, 16.294], [5.773, 7.203, 18.323], [7.56, 0.098, 15.341], [9.207, 8.886, 14.48], [8.269, 1.83, 9.831], [10.157, 8.768, 11.489], [2.281, 5.223, 16.501], [7.686, 9.602, 19.853], [7.819, 3.514, 16.79], [2.178, 9.52, 18.038]]}, "structure_after_r2SCAN": {"cell_angstrom": [10.5, 10.5, 29.0], "elements": "Si O Si O O O O O O Si O O Si O O O Si O O O Si O O O Si O O O O O Si O Si Si Si Si Si Si O O O O O Si Si O O O Si O O Si O Si Si O O Si O Si O O O O Si O O O O O Si O O O O Hf O O O O Hf O O Hf O Hf Hf O O O O O Hf O Hf O Hf O Hf Hf Hf O Hf O Hf O Hf O Hf O O Hf O O Hf O Hf O O O O O O Hf Hf Hf Hf O O O O Hf O O O O O O O O O Hf O O O Ce O O Lu O Ce Ce Ce O O Ce O Lu O O O O O Ce O O O", "tags": "11010110011110111000000011111010111100011100100100101001100110111001000112222112122212121111211211121212221122211211221112111221122222221111221211111111111111111111111", "positions_angstrom": [[8.955, 2.334, 11.25], [4.632, 1.801, 15.331], [9.562, 9.841, 6.293], [2.862, 3.79, 16.296], [8.583, 8.67, 5.685], [1.047, 5.542, 14.236], [3.275, 6.878, 14.44], [3.155, 3.699, 7.848], [9.185, 4.072, 5.588], [3.875, 5.27, 11.222], [1.328, 0.136, 9.428], [9.661, 7.953, 9.025], [8.088, 7.637, 9.299], [2.905, 9.26, 7.581], [3.712, 9.848, 10.103], [6.015, 3.145, 9.963], [2.432, 9.45, 9.163], [1.441, 1.63, 7.284], [7.373, 2.01, 5.768], [2.531, 6.176, 7.298], [7.741, 3.559, 6.219], [5.068, 5.57, 7.578], [2.299, 7.861, 5.358], [6.284, 1.317, 8.039], [1.277, 1.422, 10.425], [1.413, 2.804, 9.584], [7.474, 8.635, 10.43], [3.973, 3.661, 11.412], [6.268, 3.311, 12.662], [8.574, 0.166, 7.31], [9.025, 5.61, 11.106], [7.752, 3.458, 7.875], [3.758, 0.227, 11.488], [7.047, 2.459, 8.941], [5.357, 2.822, 11.425], [7.533, 9.294, 14.83], [7.122, 0.737, 6.783], [2.515, 6.272, 5.681], [0.587, 4.054, 7.304], [2.455, 1.204, 11.502], [5.065, 1.207, 11.535], [3.572, 5.624, 9.682], [2.121, 0.061, 5.38], [1.067, 1.28, 5.715], [9.027, 4.188, 15.666], [4.037, 5.784, 5.204], [10.129, 0.573, 5.381], [1.71, 8.105, 9.748], [3.575, 5.255, 8.132], [0.416, 9.106, 6.805], [8.216, 1.421, 12.384], [7.108, 8.424, 6.384], [8.498, 6.36, 12.453], [5.492, 5.781, 6.018], [1.964, 9.177, 6.255], [10.404, 1.59, 11.243], [8.05, 6.09, 9.862], [1.657, 3.068, 8.02], [7.347, 8.009, 7.944], [2.093, 6.422, 13.375], [10.51, 6.258, 10.812], [6.373, 9.893, 6.225], [5.803, 4.757, 14.825], [5.181, 5.991, 11.842], [0.205, 7.804, 10.265], [0.985, 2.749, 5.006], [1.237, 5.369, 5.132], [9.047, 3.972, 11.286], [6.233, 7.219, 5.752], [6.572, 4.59, 5.692], [0.334, 4.105, 5.703], [1.314, 7.855, 13.232], [0.51, 9.881, 19.779], [2.282, 8.695, 21.929], [0.519, 3.762, 23.744], [4.031, 7.582, 22.216], [5.777, 6.175, 21.73], [9.041, 2.772, 14.819], [4.262, 5.598, 17.883], [7.535, 0.955, 23.681], [5.812, 0.779, 19.535], [4.027, 3.766, 23.743], [0.526, 0.953, 23.687], [4.025, 2.331, 22.218], [0.754, 1.937, 16.336], [0.531, 7.579, 22.223], [2.493, 6.158, 19.669], [7.523, 3.765, 23.74], [9.526, 9.905, 17.586], [1.775, 4.655, 18.562], [9.183, 7.39, 18.137], [3.787, 9.394, 15.957], [9.274, 4.914, 23.318], [7.443, 7.394, 20.056], [7.758, 3.287, 18.51], [2.27, 0.918, 21.733], [9.382, 0.586, 19.562], [9.571, 4.284, 19.061], [2.726, 9.011, 14.293], [2.273, 4.914, 23.318], [0.533, 8.467, 18.065], [5.775, 3.446, 21.923], [9.076, 6.116, 19.645], [4.024, 6.206, 23.684], [0.521, 2.328, 22.216], [4.037, 9.014, 23.744], [7.465, 8.661, 18.113], [0.531, 7.05, 19.924], [5.776, 4.916, 23.312], [7.531, 9.014, 23.742], [5.782, 8.698, 21.921], [0.528, 3.11, 18.069], [0.527, 2.021, 19.972], [9.274, 6.174, 21.737], [5.58, 6.223, 19.572], [2.403, 7.422, 18.033], [9.284, 10.167, 23.313], [9.285, 8.696, 21.929], [4.081, 2.009, 20.106], [9.243, 1.922, 17.97], [7.459, 8.333, 16.089], [0.536, 9.011, 23.75], [4.011, 7.494, 20.1], [4.102, 8.886, 17.924], [2.25, 0.6, 19.631], [7.526, 2.33, 22.212], [5.784, 10.164, 23.313], [7.608, 2.033, 20.117], [4.028, 10.08, 19.578], [5.779, 0.922, 21.73], [7.522, 6.207, 23.69], [7.531, 7.581, 22.217], [4.028, 0.955, 23.686], [2.272, 3.442, 21.932], [9.28, 0.921, 21.726], [2.268, 6.17, 21.734], [0.65, 7.63, 16.16], [4.066, 4.841, 20.169], [2.391, 2.001, 18.174], [-0.111, 4.426, 16.537], [0.525, 6.203, 23.694], [2.283, 10.164, 23.318], [5.945, 2.334, 18.176], [9.273, 3.449, 21.924], [7.16, 4.999, 19.314], [4.029, 3.547, 18.364], [6.783, 8.719, 13.513], [5.833, 10.076, 17.863], [9.976, 7.155, 14.421], [3.715, 9.788, 12.797], [9.798, 0.755, 15.598], [8.309, 9.734, 11.967], [6.478, 6.064, 13.542], [1.45, 10.431, 14.819], [8.632, 5.536, 14.874], [6.379, 2.53, 14.786], [2.568, 5.754, 12.028], [2.735, 1.063, 16.163], [5.741, 7.595, 18.076], [7.435, 0.389, 15.172], [9.135, 9.248, 14.26], [8.246, 1.853, 9.852], [10.144, 8.871, 11.373], [2.168, 5.654, 16.3], [7.64, 10.065, 19.612], [7.694, 3.82, 16.579], [2.127, 9.98, 17.824]]}, "run_times": ["melt and quench of 2 cells with the learned potential PET-MAD, 64 runs (167 atoms): 2,022 to 11,481 s each on 4 vCPUs (AMD EPYC, Intel Xeon).", "r²SCAN relaxation, 128 runs (167 atoms): 419 to 11,751 s each on 16 vCPUs (AMD EPYC, Intel Xeon).", "HSE06 single point, 4 runs (167 atoms): 603 to 1,278 s each on 16 vCPUs (AMD EPYC, Intel Xeon)."]}